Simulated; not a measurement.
{"material": "amorphous SiO₂/largely crystalline HfO₂ with an oxide layer of 50% Ga and 50% Sc, at 3.6×10¹⁴ cations/cm²", "family": "thinner and thicker dipole layers between amorphous silica and largely crystalline hafnia", "design": {"dopant": "Sc", "codopant": "Ga", "share": 50, "cations": 4}, "added_cations_1e14_per_cm2": {"Ga": 1.81, "Sc": 1.81}, "method": "Learned potentials made this structure. NEP89 quenched the two films, and PET-MAD relaxed them, and then, with every mass set to 25 u, melted the middle of the stack at 5000 K, held it at 3200 K for 4.5 ps, cooled it to 1400 K in 9 ps and then to 100 K, and relaxed it. r²SCAN at 500 eV (PAW, Γ point, dipole correction) then relaxed it for up to 12 steps, towards 0.12 eV/Å. Atoms tagged 0 stayed where the potentials put them, and those tagged 2 moved as one body. The undoped stacks' and crystalline oxides' values were calculated beforehand in the DFT code, with the same PAW files. A threshold shift is the vacuum step of a blank, which is the same stack with a layer of HfO₂, less this stack's. The blank's layer has as many cations as this one. What HSE06 adds to the blank is taken from a blank with eight. No cell was tested for whether bonds still join the silica to the hafnia.", "check_against_measurements": "At this dose the method failed its check. With La, Al and Y, mean shifts from the blank were 0.165 V off, where predicting no shift gives 0.166, though the three came out in the measured order. From the stack with no layer, which wasn't the check's zero, they were 0.05 V off. The measured values were interpolated or scaled from other doses, and the other elements and quantities are unchecked at this one. No measured shift was compared for Ga. Measured with Sc alone, in other stacks: −0.05 V for a whole film of its oxide, with fixed charge taken out (Adachi et al., ECS Transactions 11(4), 157, 2007).", "limits": "There is no silicon channel, gate metal or fixed charge, and the layer was put at the interface by hand. The potentials have no explicit long-range electrostatics. PET-MAD's energies favour large dipoles more than r²SCAN's do, so it probably exaggerates differences between layers. The slab's free faces can set its gap. The melt's height is fixed by an assumed volume for each oxide, which the added thickness mostly repeats.", "note": "This is one small glass. Its step scatters from glass to glass by 0.6 to 1.2 V, depending on the layer, so only the mean of many is a prediction. A state's shares are as the DFT code divides it among the atoms, and another division would give other shares.", "zero_of_the_shifts": "The blank only adds HfO₂ to HfO₂, which should shift nothing, yet its vacuum step lies 0.21 ± 0.05 V from that of the stack with no layer, for an unknown cause. So the zero of these shifts is unsure by about that much, and those from the blank were mostly more negative than the measured ones. This layer's mean shift is negative from the blank and positive from the stack with no layer, so the calculation doesn't show which way it moves a threshold.", "threshold_shift_of_all_cells_V": {"mean": -0.055, "standard_error": 0.077, "cells": 127, "mean_from_the_stack_with_no_layer": 0.153}, "r2SCAN": {"vacuum_step_hafnia_less_silica_eV": -3.115, "slab_gap_eV": 2.785, "highest_filled_state_shares": {"O": 0.95, "Si": 0.04, "Hf": 0.0, "Ga": 0.01, "Sc": 0.0}, "lowest_empty_state_shares": {"O": 0.41, "Si": 0.0, "Hf": 0.59, "Ga": 0.0, "Sc": 0.0}, "threshold_shift_V": 1.996, "largest_force_left_eV_per_angstrom": 0.11, "dopants": {"Ga": {"effective_coordination_number": 3.94, "oxygen_bond_angstrom": 1.88, "share_of_its_oxygens_on_Si": 0.67, "share_of_its_oxygens_on_Hf": 0.33}, "Sc": {"effective_coordination_number": 4.38, "oxygen_bond_angstrom": 2.048, "share_of_its_oxygens_on_Si": 0.6, "share_of_its_oxygens_on_Hf": 0.7}}, "Si_O_Si_bridges": 43, "oxygens_on_one_Si": 10, "O_O_bonds": 0}, "HSE06_on_that_structure": {"vacuum_step_hafnia_less_silica_eV": -3.265, "slab_gap_eV": 3.842}, "structure_from_the_learned_potentials": {"cell_angstrom": [10.5, 10.5, 27.0], "elements": "O O O O Si O O Si O O O Si O O Si O O Si O O O O O O O O O O Si O Si O Si O O Si O Si O O O O Si O Si O O Si O O Si Si Si O O Si O O O O O Si Si O Si Si O Si Si Si O O O O O O O O O O O Hf Hf O Hf Hf O O O O O O O O O O O O O Hf O Hf O Hf O O O Hf O O O O Hf O O O O O Hf O Hf O Hf Hf Hf Hf Hf Hf Hf Hf O O O Hf Hf O O Hf O O O Hf O Hf O Ga O O O Sc O O Sc Ga", "tags": "1011110101001111001100110100100110001000100101010101011100000001010010011121111122212121112221212222221212111222111122121121111121221222222211121111111111", "positions_angstrom": [[1.079, 1.997, 9.768], [8.316, 8.392, 5.256], [4.579, 4.352, 11.983], [0.287, 1.594, 12.352], [1.168, 2.515, 11.322], [9.629, 6.1, 12.713], [6.318, 6.711, 5.078], [4.015, 2.951, 12.718], [1.421, 1.264, 5.332], [7.114, 1.976, 10.777], [6.534, 1.057, 5.756], [5.37, 5.598, 5.769], [4.596, 1.27, 10.234], [5.058, 6.631, 11.059], [7.818, 9.356, 11.3], [0.654, 4.078, 11.46], [9.181, 1.003, 5.398], [1.27, 0.757, 8.628], [6.49, 10.206, 11.644], [4.319, 4.89, 9.251], [0.269, 9.429, 5.532], [5.67, 9.144, 5.564], [7.83, 8.003, 12.197], [3.237, 7.215, 9.197], [2.613, 5.385, 7.372], [6.648, 4.538, 10.378], [7.86, 4.992, 7.934], [8.038, 2.604, 7.114], [5.161, 5.081, 10.602], [3.978, 0.631, 5.532], [2.709, 4.539, 5.988], [9.546, 5.815, 10.153], [3.886, 7.755, 10.638], [3.137, 3.019, 6.286], [5.168, 0.045, 7.83], [8.206, 8.943, 8.156], [1.938, 10.064, 9.49], [0.126, 0.5, 5.915], [1.202, 4.577, 5.396], [2.591, 0.856, 7.702], [2.649, 2.531, 11.992], [9.595, 8.329, 7.578], [6.825, 8.054, 5.839], [4.604, 9.091, 10.242], [2.78, 1.459, 6.201], [5.197, 1.85, 12.646], [8.992, 4.563, 5.594], [8.18, 6.776, 13.177], [10.44, 6.802, 5.604], [3.924, 3.607, 14.227], [10.389, 5.257, 6.077], [10.212, 0.16, 12.796], [3.793, 6.082, 8.213], [9.088, 10.266, 11.723], [8.969, 3.475, 9.497], [7.783, 3.399, 10.623], [3.939, 5.173, 5.1], [8.042, 10.459, 7.591], [7.034, 8.044, 7.468], [0.086, 0.824, 7.527], [4.993, 6.322, 7.17], [9.786, 8.22, 5.962], [7.77, 4.099, 6.584], [8.05, 8.94, 9.751], [9.235, 4.966, 8.803], [5.79, 1.134, 11.269], [6.305, 4.276, 5.926], [5.329, 0.082, 6.207], [9.793, 4.953, 11.558], [7.97, 1.132, 6.479], [10.423, 5.112, 7.711], [2.867, 7.842, 11.886], [4.888, 5.324, 16.07], [10.039, 3.567, 18.321], [5.826, 7.062, 21.868], [9.948, 7.009, 18.271], [4.748, 3.583, 18.107], [7.255, 3.517, 18.158], [4.785, 0.135, 18.274], [4.429, 8.818, 16.42], [8.589, 1.81, 20.106], [1.869, 8.807, 21.494], [4.455, 0.059, 20.395], [4.878, 1.784, 16.201], [9.702, 3.56, 20.395], [6.072, 5.284, 17.755], [5.867, 5.305, 19.912], [8.726, 7.43, 14.603], [7.201, 10.234, 17.316], [7.151, 7.257, 17.644], [8.268, 7.056, 21.921], [3.016, 0.058, 21.919], [3.34, 5.309, 20.107], [2.068, 3.525, 18.019], [0.575, 7.06, 21.866], [1.964, 7.178, 17.792], [5.826, 3.558, 21.87], [0.618, 8.806, 19.91], [3.016, 3.558, 21.922], [1.868, 5.308, 21.494], [8.267, 0.058, 21.919], [7.121, 8.807, 21.496], [3.371, 10.16, 14.277], [1.869, 1.806, 21.495], [2.336, 5.207, 16.208], [0.617, 5.309, 19.908], [9.978, 0.143, 18.191], [0.756, 8.78, 17.852], [4.681, 6.934, 18.203], [3.339, 1.809, 20.106], [8.591, 8.807, 20.106], [8.588, 5.309, 20.104], [8.776, 6.823, 16.563], [10.132, 1.986, 16.316], [10.067, 5.229, 16.345], [4.044, 7.087, 14.288], [8.267, 3.56, 21.922], [5.867, 1.8, 19.913], [3.429, 6.96, 16.258], [0.616, 1.799, 19.91], [3.518, 3.525, 16.376], [7.643, 1.922, 16.226], [7.119, 1.806, 21.497], [5.819, 8.82, 17.843], [3.559, 0.218, 16.099], [0.989, 5.27, 17.789], [1.012, 1.792, 17.753], [8.745, 3.566, 16.784], [4.454, 3.559, 20.399], [6.152, 1.742, 17.727], [3.016, 7.058, 21.92], [5.867, 8.806, 19.912], [1.979, 10.331, 17.481], [9.705, 0.059, 20.393], [7.119, 5.308, 21.497], [3.339, 8.808, 20.105], [0.576, 3.56, 21.864], [4.454, 7.06, 20.396], [5.827, 0.059, 21.868], [0.575, 0.058, 21.866], [2.328, 1.898, 16.128], [8.948, 0.327, 16.314], [6.925, 5.843, 13.474], [9.705, 7.059, 20.393], [8.595, 3.91, 11.94], [2.96, 8.542, 13.549], [9.821, 8.798, 16.388], [7.569, 5.177, 16.305], [1.821, 8.001, 15.181], [5.061, 5.477, 13.862], [0.802, 9.461, 12.937], [9.54, 0.006, 14.349], [0.06, 8.474, 14.434], [3.904, 10.401, 9.197]]}, "structure_after_r2SCAN": {"cell_angstrom": [10.5, 10.5, 27.0], "elements": "O O O O Si O O Si O O O Si O O Si O O Si O O O O O O O O O O Si O Si O Si O O Si O Si O O O O Si O Si O O Si O O Si Si Si O O Si O O O O O Si Si O Si Si O Si Si Si O O O O O O O O O O O Hf Hf O Hf Hf O O O O O O O O O O O O O Hf O Hf O Hf O O O Hf O O O O Hf O O O O O Hf O Hf O Hf Hf Hf Hf Hf Hf Hf Hf O O O Hf Hf O O Hf O O O Hf O Hf O Ga O O O Sc O O Sc Ga", "tags": "1011110101001111001100110100100110001000100101010101011100000001010010011121111122212121112221212222221212111222111122121121111121221222222211121111111111", "positions_angstrom": [[1.096, 2.044, 9.707], [8.316, 8.392, 5.256], [4.659, 4.308, 11.853], [0.345, 1.636, 12.277], [1.222, 2.555, 11.244], [9.732, 6.146, 12.67], [6.318, 6.711, 5.078], [4.077, 2.942, 12.603], [1.421, 1.264, 5.332], [7.165, 2.008, 10.8], [6.534, 1.057, 5.756], [5.37, 5.598, 5.769], [4.663, 1.276, 10.216], [5.079, 6.625, 11.044], [7.88, 9.389, 11.251], [0.741, 4.126, 11.42], [9.181, 1.003, 5.398], [1.27, 0.757, 8.628], [6.57, 10.231, 11.656], [4.358, 4.887, 9.216], [0.269, 9.429, 5.532], [5.67, 9.144, 5.564], [7.907, 8.041, 12.14], [3.256, 7.228, 9.178], [2.613, 5.385, 7.372], [6.744, 4.582, 10.362], [7.86, 4.992, 7.934], [8.038, 2.604, 7.114], [5.242, 5.095, 10.521], [3.978, 0.631, 5.532], [2.709, 4.539, 5.988], [9.553, 5.832, 10.14], [3.902, 7.751, 10.6], [3.137, 3.019, 6.286], [5.168, 0.045, 7.83], [8.206, 8.943, 8.156], [1.937, 10.095, 9.53], [0.126, 0.5, 5.915], [1.202, 4.577, 5.396], [2.591, 0.856, 7.702], [2.705, 2.529, 11.904], [9.595, 8.329, 7.578], [6.825, 8.054, 5.839], [4.603, 9.116, 10.285], [2.78, 1.459, 6.201], [5.249, 1.838, 12.63], [8.992, 4.563, 5.594], [8.253, 6.802, 13.08], [10.44, 6.802, 5.604], [3.989, 3.657, 14.074], [10.389, 5.257, 6.077], [10.329, 0.163, 12.627], [3.793, 6.082, 8.213], [9.198, 10.275, 11.566], [9.02, 3.475, 9.501], [7.849, 3.418, 10.632], [3.939, 5.173, 5.1], [8.042, 10.459, 7.591], [7.034, 8.044, 7.468], [0.086, 0.824, 7.527], [4.993, 6.322, 7.17], [9.786, 8.22, 5.962], [7.77, 4.099, 6.584], [8.031, 8.913, 9.733], [9.235, 4.966, 8.803], [5.851, 1.139, 11.251], [6.305, 4.276, 5.926], [5.329, 0.082, 6.207], [9.869, 4.978, 11.521], [7.97, 1.132, 6.479], [10.423, 5.112, 7.711], [2.842, 7.766, 11.814], [5.092, 5.347, 15.833], [10.264, 3.566, 18.045], [6.092, 7.066, 21.6], [10.202, 7.007, 18.028], [4.987, 3.592, 17.876], [7.496, 3.517, 17.891], [5.02, 0.146, 18.017], [4.658, 8.837, 16.177], [8.855, 1.814, 19.838], [2.135, 8.811, 21.227], [4.721, 0.062, 20.127], [5.098, 1.812, 15.954], [9.969, 3.564, 20.127], [6.301, 5.286, 17.49], [6.133, 5.309, 19.644], [8.778, 7.491, 14.483], [7.419, 10.235, 17.078], [7.37, 7.251, 17.449], [8.534, 7.06, 21.653], [3.282, 0.062, 21.651], [3.606, 5.312, 19.839], [2.282, 3.53, 17.775], [0.842, 7.064, 21.599], [2.207, 7.176, 17.602], [6.092, 3.562, 21.602], [0.884, 8.81, 19.642], [3.283, 3.562, 21.655], [2.134, 5.312, 21.227], [8.534, 0.061, 21.651], [7.387, 8.811, 21.228], [3.533, 10.187, 14.068], [2.135, 1.81, 21.227], [2.552, 5.239, 15.988], [0.883, 5.312, 19.64], [10.223, 0.137, 17.942], [1.007, 8.778, 17.561], [4.913, 6.947, 17.953], [3.606, 1.813, 19.838], [8.857, 8.811, 19.838], [8.854, 5.313, 19.837], [8.982, 6.826, 16.372], [10.353, 1.962, 16.048], [10.285, 5.249, 16.08], [4.168, 7.132, 14.11], [8.533, 3.563, 21.654], [6.133, 1.804, 19.645], [3.65, 6.981, 16.074], [0.882, 1.803, 19.643], [3.715, 3.542, 16.169], [7.862, 1.912, 15.982], [7.385, 1.81, 21.229], [6.053, 8.83, 17.585], [3.786, 0.239, 15.874], [1.202, 5.279, 17.525], [1.229, 1.788, 17.486], [8.968, 3.56, 16.5], [4.72, 3.563, 20.131], [6.384, 1.755, 17.455], [3.283, 7.061, 21.652], [6.134, 8.81, 19.644], [2.222, 10.342, 17.254], [9.971, 0.063, 20.126], [7.386, 5.312, 21.229], [3.606, 8.812, 19.837], [0.842, 3.564, 21.596], [4.721, 7.064, 20.128], [6.093, 0.063, 21.6], [0.842, 0.062, 21.599], [2.548, 1.904, 15.899], [9.151, 0.309, 16.085], [7.019, 5.839, 13.326], [9.971, 7.062, 20.125], [8.685, 3.929, 11.942], [3.06, 8.58, 13.395], [10.021, 8.783, 16.168], [7.789, 5.187, 16.075], [1.946, 8.064, 15.056], [5.133, 5.512, 13.628], [0.949, 9.491, 12.773], [9.654, -0.055, 14.152], [0.187, 8.415, 14.194], [3.919, 10.417, 9.187]]}, "run_times": ["melt and quench of 2 cells with the learned potential PET-MAD, 64 runs (154 atoms): 1,962 to 5,348 s each on 4 vCPUs (AMD EPYC, Intel Xeon).", "r²SCAN relaxation, 128 runs (154 atoms): 89 to 797 s each on 16 vCPUs (AMD EPYC, Intel Xeon).", "HSE06 single point, 4 runs (154 atoms): 390 to 873 s each on 16 vCPUs (AMD EPYC, Intel Xeon)."]}